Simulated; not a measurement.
{"formula": "La3Ru2In3", "space_group": "C2/m", "property": "electric field gradients and quadrupole couplings", "method": {"name": "r²SCAN", "program": "dft", "known_error": "In our tests on 74 crystals, 83 quadrupole couplings of various elements lay typically 10% from the measured ones, and within 25% four times in five, though small ones can be far off."}, "notes": ["The gradients are for atoms at rest. Vzz is the tensor's principal value of largest size. A coupling is the size of eQVzz/h, for the isotope's tabulated quadrupole moment Q (Stone, IAEA, INDC(NDS)-0833, 2021). A site's number counts its element's sites in the structure's order.", "Spin–orbit coupling is left out, which can move the gradients at and beside In. In our tests it moved some heavy elements' by next to nothing, and Bi's in Bi₂Se₃ by over half."], "caution": "Some of these results are doubtful; see the notes after them.", "values": {"sites": {"La1": {"Vzz_1e21_V_per_m2": 6.84, "asymmetry": 0.74, "isotope": "139La", "quadrupole_coupling_size_MHz": 34.1, "highest_NQR_line_MHz": 6.88}, "La2": {"Vzz_1e21_V_per_m2": 17.9, "asymmetry": 0.21, "isotope": "139La", "quadrupole_coupling_size_MHz": 89.4, "highest_NQR_line_MHz": 19.1}, "Ru": {"Vzz_1e21_V_per_m2": 16.7, "asymmetry": 0.69, "isotope": "101Ru", "quadrupole_coupling_size_MHz": 186, "highest_NQR_line_MHz": 51.8}, "In1": {"Vzz_1e21_V_per_m2": -10.9, "asymmetry": 0.6, "Vzz_axis": "along b", "isotope": "115In", "quadrupole_coupling_size_MHz": 203, "highest_NQR_line_MHz": 32.8}, "In2": {"Vzz_1e21_V_per_m2": 17.9, "asymmetry": 0.89, "Vzz_axis": "at 83° to its shortest bond (to Ru)", "isotope": "115In", "quadrupole_coupling_size_MHz": 334, "highest_NQR_line_MHz": 51.9}}}, "structure": {"cell": {"a": 16.627, "b": 4.94, "c": 5.072, "beta": 97.3}, "sites": [["La", "2a", 0, 0, 0], ["La", "4i", 0.1682, 0, 0.5644], ["Ru", "4i", 0.2074, 0, 0.0909], ["In", "2d", 0, 0.5, 0.5], ["In", "4i", 0.3641, 0, 0.9547]], "relaxed_in": "r²SCAN", "starting_structure": "a calculated one, made by putting other elements into a structure from the Materials Project or the Crystallography Open Database and relaxing it with the learned potential PET-OMat"}, "ground_state": {"method": "r²SCAN", "program": "dft", "energy_above_hull_meV_per_atom": 0, "magnetic_order": "none"}, "notes_on_the_results": {"notes": ["By Löwdin's projections, In1's p orbital along the axis of Vzz holds 0.88 electrons, and the two across it 0.68 each on average; In2's p orbital along the axis of Vzz holds 0.60 electrons, and the two across it 0.76 each on average. These counts move charge from anions to cations, so they compare only between sites with like neighbours, and to about 0.03 electron. In our tests an imbalance of under 0.2 electron followed the gradient poorly.", "At La1, La2 and Ru, a coarser mesh of k-points may change the gradient by up to a quarter, or by 0.04 × 10²¹ V/m² where it is small.", "Where the asymmetry is near 1, Vzz's sign and axis say little."]}, "run_times": {"this_property": ["r²SCAN single point with electric field gradients, 2 runs (8 atoms): 19 s (972 k-points) and 33 s (2,000 k-points) on 16 vCPUs (AMD EPYC).", "r²SCAN single point (8 atoms, 420 k-points): 16 s on 16 vCPUs (AMD EPYC).", "Together these used 18 vCPU-minutes."]}}